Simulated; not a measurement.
{"material": "AlN with Sc on 33.3% of the cation sites, with the dopants confined to every second basal plane, stress-free", "series": ["AlN with 16 Sc on cation sites, in a cell of 48 formula units, stress-free: the dopants' arrangement changes", "AlN with n Sc on cation sites, in a cell of 48 formula units, with the dopants confined to every second basal plane, stress-free: the number n changes"], "method": "Plane-wave PAW DFT in our DFT code, with static nuclei, in a neutral periodic cell of 48 formula units, Al32Sc16N48. Structures were searched with the learned potential PET-MAD, which also proposed the steps, and relaxed on r²SCAN+rVV10's forces at the k-point (¼, ¼, ¼). Values in r²SCAN, PBEsol and LDA are each relaxed again in that functional, on its own lattice, and HSE06's are single points on the r²SCAN+rVV10 structures. Energies, gaps and charges are taken on four k-points that include Γ, after a search for lower electronic states, which also tries spin in the main method, and in the others if the gap is narrow. A gap is between the last filled and the first empty level there, a defect's included. The smooth cutoff is centred at 570 eV, or 510 eV in HSE06. The cell's size and c/a are free, and it keeps its hexagonal shape. Coordinations are Hoppe's effective ones, with their weighted bond lengths. The dopants' and vacancies' sites aren't searched again in the reversed state, so it can differ in energy. Uniform reversal is a climbing elastic band on which the columns of atoms along c are held in step. The atoms are otherwise free. A barrier is its top over the starting state. That top wasn't tested for a second unstable direction, so a lower way may lie beside it. The polarisation is half the charge that a reversal moves along c, by Berry phases. Those phases, and the images' and the reversed state's energies, are at (¼, ¼, ¼). The steepest slope is the field along c at which the band's own path would run downhill throughout. Nothing is relaxed in a field, so it only estimates the intrinsic coercive field. Real films switch by nuclei and moving walls, at lower fields. The free path holds no atoms, and its barrier depends on the cell's size. It was searched with PET-MAD, on which its way between the saddles rests. The other methods have only the saddle that is highest in the main one.", "known_errors": ["The checks against measurements give mean differences, for r²SCAN+rVV10 unless another method is named. Our marks were set beforehand. A value's is in brackets, and changes between compositions or stresses have to be within 50% of their size, with 80% going the right way.", "The polarisation, against the remanent one of AlScN, AlBN, AlYN, AlGdN, GaScN and ZnMgO films: 7% off on 15 values (mark 10%); the changes are 37% off; 6 of 6 go the right way. This met our marks.", "The steepest slope of a uniform reversal's energy against its polarisation, in stress-free cells, against alloy films' coercive fields: 4.0 times as large on 9 values (mark 50%). This missed our marks. In clamped AlScN it's 6 times. Films switch by nuclei and moving walls.", "That slope's relative changes, against those of coercive fields: the changes are 39% off; 12 of 14 go the right way. This met our marks.", "Barriers have no measured values. Other dopants weren't checked, nor the effects of vacancies.", "VASP's r²SCAN+rVV10 differs by 1% on 6 barriers (of 228 meV per formula unit on average).", "In undoped crystals, on 24 barriers (of 409 meV per formula unit on average), the differences from the RPA are 3% for r²SCAN+rVV10, 4% for r²SCAN, 8% for PBEsol, 4% for LDA and 2% for HSE06.", "The free path is searched twice, the second time harder, and the lower sound one is kept. ", "Our DFT code warns that the Berry phases' mesh is coarse, but 2×2×4 k-points changed 7 polarisations by 0.2% at most.", "Another quasi-random arrangement of the dopants changed 12 uniform barriers by 4% on average, and 19 meV per formula unit at most."], "starting_state": {"r²SCAN+rVV10": {"a_A": 3.25, "c_A": 5.071, "c_over_a": 1.56, "mean_u": 0.389, "least_and_most_buckling_of_a_column_A": [0.39, 0.66], "volume_per_cation_site_A3": 23.2, "by_element": {"Sc": {"coordination": 3.9, "bond_A": 2.044, "bader_charge_e": 1.87}, "Al": {"coordination": 4.0, "bond_A": 1.919, "bader_charge_e": 2.49}, "N": {"coordination": 3.8, "bond_A": 1.95, "bader_charge_e": -2.28}}}, "gap_eV": {"r²SCAN+rVV10": 3.85, "HSE06": 4.79}}, "uniform_reversal": {"by the layered hexagonal structure": {"motion": "Each buckled layer flattens, and buckles the other way.", "barrier_meV_per_formula_unit": {"r²SCAN+rVV10": 106.1, "r²SCAN": 116.4, "PBEsol": 73.0, "LDA": 66.4, "HSE06": 101.1}, "polarisation_uC_per_cm2": {"r²SCAN+rVV10": 115.2, "r²SCAN": 115.5, "PBEsol": 113.2, "LDA": 114.3}, "steepest_slope_as_a_field_there_and_back_MV_per_cm": {"r²SCAN+rVV10": [16.4, 16.4], "r²SCAN": [17.8, 17.9], "PBEsol": [12.4, 12.5], "LDA": [11.9, 11.8]}, "reversed_state's_energy_meV_per_formula_unit": {"r²SCAN+rVV10": 0.0, "r²SCAN": 0.0, "PBEsol": 0.0, "LDA": 0.0}, "r²SCAN+rVV10": {"anions'_mean_travel_against_the_cations_A": 1.126, "effective_charge_of_an_anion_over_that_travel_e": -2.96, "images": {"charge_switched_uC_per_cm2": [0.0, 7.1, 16.4, 30.2, 50.3, 79.5, 116.6, 150.8, 179.0, 199.4, 213.6, 223.3, 230.4], "energy_meV_per_formula_unit": [0.0, 8.5, 29.7, 61.1, 91.8, 105.2, 100.8, 105.3, 93.0, 62.7, 30.8, 8.5, 0.0], "largest_force_left_eV_per_A": 0.04}}, "top": {"r²SCAN+rVV10": {"a_A": 3.414, "c_A": 4.377, "c_over_a": 1.282, "mean_u": 0.5309, "least_and_most_buckling_of_a_column_A": [-0.16, -0.09], "volume_per_cation_site_A3": 22.09, "by_element": {"Sc": {"coordination": 4.6, "bond_A": 2.067, "bader_charge_e": 1.88}, "Al": {"coordination": 4.3, "bond_A": 1.979, "bader_charge_e": 2.5}, "N": {"coordination": 4.3, "bond_A": 2.003, "bader_charge_e": -2.29}}}, "gap_eV": {"r²SCAN+rVV10": 2.7, "HSE06": 3.55}}}}, "lowest_free_path_found": {"search": "PET-MAD relaxed 10 paths, towards 1 reversed state. The one that was kept, by its r²SCAN+rVV10 top, began as the route by the layered hexagonal structure, taken by single columns. It has 18 high summits in PET-MAD, of which r²SCAN+rVV10 refined 3.", "barrier_meV_per_formula_unit": {"r²SCAN+rVV10": 72.7, "r²SCAN": 68.8, "PBEsol": 70.1, "HSE06": 67.2}, "r²SCAN+rVV10": {"barrier_eV_per_cell": 3.49, "barrier_over_the_lowest_uniform_one": 0.69, "columns_at_the_top": {"under a fifth of the way": 13, "on their way": 1, "over four fifths of the way": 10}}, "top": {"r²SCAN+rVV10": {"a_A": 3.252, "c_A": 5.164, "c_over_a": 1.588, "mean_u": 0.4849, "least_and_most_buckling_of_a_column_A": [-0.71, 0.71], "volume_per_cation_site_A3": 23.65, "by_element": {"Sc": {"coordination": 3.9, "bond_A": 2.045, "bader_charge_e": 1.88}, "Al": {"coordination": 3.9, "bond_A": 1.913, "bader_charge_e": 2.49}, "N": {"coordination": 3.8, "bond_A": 1.946, "bader_charge_e": -2.29}}}, "gap_eV": {"r²SCAN+rVV10": 3.3, "HSE06": 4.04}}}, "changes": {"from": "AlN with Sc on 33.3% of the cation sites, stress-free", "the barrier to uniform reversal by the layered hexagonal structure, in meV per formula unit": {"r²SCAN+rVV10": 24.3, "r²SCAN": 25.2, "PBEsol": 20.3, "LDA": 20.4, "HSE06": 20.8, "methods_agree_on_the_sign": "yes"}, "the barrier on the lowest free path found, in meV per formula unit": {"r²SCAN+rVV10": 12.7, "r²SCAN": 10.7, "HSE06": 10.3, "methods_agree_on_the_sign": "yes"}, "the polarisation that reverses by the layered hexagonal structure, in μC/cm²": {"r²SCAN+rVV10": 4.7, "r²SCAN": 4.2, "PBEsol": 4.8, "LDA": 5.7, "methods_agree_on_the_sign": "yes"}}, "r²SCAN+rVV10_structure_at_the_top_by_the_layered_hexagonal_structure": {"cell_A": [[10.241, 0.0, 0.0], [0.0, 11.825, 0.0], [0.0, 0.0, 8.754]], "fractional_positions": {"Sc": "0.9961 0.0094 0.9667; 0.9953 0.0052 0.4657; 0.9961 0.4939 0.9660; 0.1652 0.7500 0.9659; 0.9951 0.4948 0.4665; 0.1641 0.7513 0.4653; 0.3319 0.0065 0.9657; 0.5046 0.2490 0.9697; 0.3359 0.0079 0.4659; 0.3362 0.4947 0.9661; 0.5032 0.7477 0.9661; 0.3347 0.4913 0.4656; 0.5064 0.7537 0.4658; 0.6707 0.0042 0.9690; 0.8330 0.7475 0.9696; 0.6699 0.4961 0.4704", "Al": "0.1622 0.2508 0.9614; 0.9996 0.1745 0.2165; 0.1651 0.4115 0.2127; 0.1650 0.2511 0.4671; 0.9986 0.1721 0.7115; 0.1658 0.4132 0.7145; 0.9969 0.6651 0.2205; 0.1657 0.9202 0.2126; 0.9960 0.6669 0.7072; 0.1650 0.9195 0.7146; 0.3291 0.1732 0.2168; 0.5052 0.4142 0.2149; 0.5024 0.2465 0.4609; 0.3325 0.1728 0.7109; 0.5035 0.4117 0.7124; 0.3344 0.6653 0.2167; 0.5017 0.9197 0.2154; 0.3343 0.6649 0.7106; 0.5033 0.9206 0.7121; 0.8338 0.2514 0.9624; 0.6717 0.1682 0.2227; 0.8295 0.4112 0.2094; 0.6684 0.0023 0.4598; 0.8335 0.2477 0.4663; 0.6692 0.1660 0.7057; 0.8303 0.4108 0.7180; 0.6684 0.4951 0.9596; 0.6688 0.6613 0.2137; 0.8313 0.9162 0.2212; 0.8297 0.7522 0.4598; 0.6702 0.6651 0.7136; 0.8306 0.9158 0.7066", "N": "0.9998 0.0054 0.2281; 0.1646 0.2505 0.2348; 0.9997 0.1791 0.4817; 0.1641 0.4064 0.4840; 0.9953 0.0032 0.7257; 0.1655 0.2491 0.7274; 0.9981 0.1847 0.9812; 0.1658 0.4053 0.9796; 0.9968 0.4948 0.2272; 0.1669 0.7520 0.2278; 0.9863 0.6710 0.4748; 0.1660 0.9213 0.4845; 0.9980 0.5000 0.7265; 0.1647 0.7491 0.7252; 0.9995 0.6624 0.9892; 0.1636 0.9206 0.9792; 0.3324 0.0038 0.2275; 0.5015 0.2482 0.2348; 0.3326 0.1818 0.4792; 0.5045 0.4022 0.4817; 0.3346 0.0045 0.7259; 0.5034 0.2461 0.7234; 0.3207 0.1783 0.9840; 0.5134 0.4182 0.9818; 0.3341 0.4958 0.2269; 0.5029 0.7495 0.2272; 0.3356 0.6640 0.4801; 0.5111 0.9266 0.4794; 0.3353 0.4966 0.7264; 0.5016 0.7517 0.7260; 0.3336 0.6642 0.9836; 0.5010 0.9192 0.9844; 0.6672 0.0020 0.2353; 0.8344 0.2507 0.2346; 0.6697 0.1651 0.4745; 0.8313 0.4017 0.4880; 0.6694 0.0018 0.7222; 0.8316 0.2468 0.7277; 0.6814 0.1732 0.9887; 0.8207 0.4081 0.9753; 0.6691 0.4970 0.2263; 0.8306 0.7491 0.2341; 0.6781 0.6690 0.4834; 0.8219 0.9126 0.4737; 0.6666 0.4982 0.7319; 0.8340 0.7518 0.7237; 0.6689 0.6508 0.9800; 0.8344 0.9160 0.9898"}}, "run_times": ["one route's r²SCAN+rVV10 relaxations and elastic bands in our DFT code, with starts and steps from PET-MAD (96 atoms): 894 s on 8 vCPUs (Intel Xeon).", "a search for paths with PET-MAD, and its r²SCAN+rVV10 saddles in our DFT code, 2 runs (96 atoms): 3,493 to 5,510 s each on 16 vCPUs (AMD EPYC, Intel Xeon).", "r²SCAN+rVV10 single points in our DFT code, with a search for lower electronic states and Bader charges (96 atoms): 1,172 s on 16 vCPUs (Intel Xeon).", "the phases, bands and saddle relaxed again in r²SCAN, in our DFT code, with steps from PET-MAD (96 atoms): 793 s on 8 vCPUs (AMD EPYC).", "r²SCAN single points in our DFT code, with a search for lower electronic states (96 atoms): 221 s on 16 vCPUs (Intel Xeon).", "the phases, bands and saddle relaxed again in PBEsol, in our DFT code, with steps from PET-MAD (96 atoms): 602 s on 8 vCPUs (AMD EPYC).", "PBEsol single points in our DFT code, with a search for lower electronic states (96 atoms): 52 s on 16 vCPUs (Intel Xeon 6975P-C).", "the phases, bands and saddle relaxed again in LDA, in our DFT code, with steps from PET-MAD (96 atoms): 621 s on 8 vCPUs (AMD EPYC).", "LDA single points in our DFT code, with a search for lower electronic states (96 atoms): 54 s on 16 vCPUs (Intel Xeon).", "HSE06 single points in our DFT code, with a search for lower electronic states (96 atoms): 1,305 s on 16 vCPUs (Intel Xeon 6975P-C).", "r²SCAN+rVV10 single points in our DFT code, with a search for lower electronic states and Berry phases (96 atoms): 688 s on 16 vCPUs (Intel Xeon).", "r²SCAN single points in our DFT code, with a search for lower electronic states and Berry phases (96 atoms): 410 s on 16 vCPUs (Intel Xeon Platinum 8375C).", "PBEsol single points in our DFT code, with a search for lower electronic states and Berry phases (96 atoms): 88 s on 16 vCPUs (AMD EPYC 9755).", "LDA single points in our DFT code, with a search for lower electronic states and Berry phases (96 atoms): 95 s on 16 vCPUs (Intel Xeon)."]}